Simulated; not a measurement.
{"formula": "MnFeCo2", "space_group": "P4/mmm", "property": "magnetic moments under pressure", "method": {"name": "r²SCAN, from cells of slightly less and more volume with the shape and atoms relaxed, at 0 K", "program": "dft", "known_error": "In our tests of r²SCAN on three strongly magnetic metals, the net moment's fall with pressure was within 12% of the measured one in two of them, but three times too small in YFe₂, and in 29 crystals whose d ln m/d ln V was 1 or more, another meta-GGA found no magnetic order in half, and typically differed by a factor of two in the rest."}, "notes": ["The remaining notes are on the crystal's structure and ground state.", "r²SCAN puts the magnetic metals Cr, Fe and Co too low in energy beside many of their compounds, so one that has been made can seem unstable, most of all where that element is among its competing phases.", "r²SCAN can give a metal moments that are too large, or that the real one lacks, and can choose the wrong order."], "caution": "The crystal's structure or ground state is in some doubt; see the notes after the results.", "structure": {"cell": {"a": 4.023, "c": 2.838}, "sites": [["Mn", "1a", 0, 0, 0], ["Fe", "1c", 0.5, 0.5, 0], ["Co", "2e", 0, 0.5, 0.5]], "relaxed_in": "r²SCAN", "starting_structure": "a calculated one from the Alexandria database"}, "values": {"log_moment_slope_with_log_volume": 0.37, "hydrostatic_bulk_modulus_GPa": 203}, "ground_state": {"method": "r²SCAN", "program": "dft", "energy_above_hull_meV_per_atom": 15, "magnetic_order": "ferromagnetic"}, "notes_on_the_results": {"notes": ["With 2% less and more volume (steps of 0.02 in ln V), and the shape and atoms relaxed, in the same magnetic order, the pressure changes by +4.28 and −3.83 GPa, which is a bulk modulus of 203 GPa. Each 1% of volume changes a by 0.33% and c by 0.33%.", "The integral of the spin density's size, which is 2.55 μB per atom, changes by −0.69% when squeezed and by +0.81% when stretched, so d ln m/d ln V is 0.37. The net moment changes by −0.025 and +0.037 μB per formula unit.", "The remaining notes are on the crystal's structure and ground state.", "The crystal's relaxation moved far from the starting structure."]}, "run_times": {"this_property": ["r²SCAN relaxation in a fixed cell, 5 runs (4 atoms, 4,536 k-points, spin-polarised, 1 step): 10 to 15 s each on 16 vCPUs (AMD EPYC), summing to 60 s."]}}